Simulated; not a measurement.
{"formula": "SrCdMn2Cl8", "space_group": "P2/m", "property": "effective masses", "method": {"name": "r²SCAN+U+rVV10 without spin–orbit coupling or phonons, as the bare bands' conductivity masses, averaged over each edge's carriers at 300 K", "program": "The DFT code and BoltzTraP2 26.3.1", "known_error": "We have no test on magnets, whose masses depend strongly on the functional and the U."}, "notes": ["A carrier's mass is the harmonic mean over directions.", "The distance to the next band is the least at one k-point, among the states within 0.1 eV of the edge.", "The moments are held in their order, which a real crystal may have lost at 300 K. Another order, even of nearly the same energy, can halve or double a heavy mass.", "These masses can depend strongly on the U, and with the same U two codes differed by a quarter in one of our tests. Real carriers in such a crystal may hop as small polarons, which are left out.", "The remaining notes are on the crystal's structure and ground state.", "In our tests on five chlorides and bromides, the gap in r²SCAN with a U was up to 1.5 eV too narrow.", "r²SCAN+U+rVV10 can choose the wrong magnetic order, or give one to a crystal that really has none."], "values": {"electron_mass_mₑ": 0.56, "electron_masses_by_direction_mₑ": {"at 7° from c": 0.49, "at 7° from the normal to the bc plane": 0.55, "along b": 0.67}, "electron_density_of_states_mass_mₑ": 0.53, "effective_density_of_conduction_states_at_300_K_per_cm3": 9.8e+18, "distance_to_the_next_conduction_band_of_its_spin_eV": 0.38, "hole_mass_mₑ": 1.7, "hole_masses_by_direction_mₑ": {"along [101]": 0.63, "along b": 8.7, "at 4° from [10−1]": 14}, "hole_density_of_states_mass_mₑ": 2.7, "effective_density_of_valence_states_at_300_K_per_cm3": 1.1e+20, "distance_to_the_next_valence_band_of_its_spin_eV": 0.08}, "structure": {"cell": {"a": 6.017, "b": 7.859, "c": 6.315, "beta": 90.73}, "sites": [["Sr", "1a", 0, 0, 0], ["Cd", "1b", 0, 0.5, 0], ["Mn", "2l", 0.5, 0.2582, 0.5], ["Cl", "2m", 0.2785, 0, 0.6378], ["Cl", "2n", 0.2651, 0.5, 0.6554], ["Cl", "4o", 0.2572, 0.2693, 0.17]], "relaxed_in": "r²SCAN+U+rVV10 (U = 1.7 eV on Mn)", "starting_structure": "a calculated one from the Alexandria database"}, "ground_state": {"method": "r²SCAN+U+rVV10", "program": "dft", "energy_above_hull_meV_per_atom": 53, "magnetic_order": "antiferromagnetic"}, "notes_on_the_results": {"notes": ["The magnetic cell is twice as large as the crystal's primitive cell. That folds the bands, so the next band can be the same one, brought from another wavevector."]}, "run_times": {"this_property": ["r²SCAN+U+rVV10 single point with band energies, 5 runs (24 atoms, 72 k-points, spin-polarised): from 45 s (bands at 32 k-points) to 3.0 min (bands at 320 k-points) on 16 vCPUs, summing to 10 min.", "BoltzTraP2, band interpolation and Boltzmann transport (24 atoms, 12 bands, 479 irreducible k-points): 7 s on 4 vCPUs (AMD EPYC).", "Together these used 2.8 vCPU-hours."]}}